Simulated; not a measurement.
{"formula": "Rh3SnH", "space_group": "Pm-3m", "property": "relaxed structure and formation energy", "method": {"name": "r²SCAN", "program": "dft", "known_error": "On compounds other than oxides and halides in our tests, it missed measured formation enthalpies by 0.06 eV per atom and volumes by 1.6% on average. Its competing phases and elements may have used any of our builds. Put on one zero, their energies agreed within 0.13 meV per atom in nine of ten, but about one magnetic run in fifty ended in another state."}, "notes": ["A learned potential took the relaxation's first steps, and DFT finished it. No distortion of lower symmetry was looked for, except any that an order of spins or orbitals brings, so the crystal may be unstable against one.", "The values with spin–orbit coupling rest on a further run, with no atom moved. All the others leave it out.", "The hull is built from a list of measured and predicted phases of these elements, in the same method. Most of those were relaxed by a learned potential and then loosely by DFT, which in a few left the potential's cell as it was.", "In our tests the cohesive energies of 22 transition metals missed by 0.4 eV per atom on average, and a compound carries its elements' errors in proportion.", "The states at the Fermi level are averaged over about 0.1 eV.", "The formation energy leaves out zero-point energy, which matters with so much hydrogen.", "The formation energy is relative to fcc Rh, grey Sn and H₂ molecules.", "Our list of phases has no other structure of this formula, so none was compared."], "values": {"formation_energy_eV_per_atom": -0.304, "energy_above_hull_meV_per_atom": 0, "cohesive_energy_eV_per_atom": 4.69, "band_gap_eV": 0.0, "states_at_fermi_level_per_eV_per_atom": 0.51, "unenhanced_sommerfeld_coefficient_mJ_per_K2_per_mol_of_atoms": 1.2, "density_g_per_cm3": 11.39, "volume_Å3_per_atom": 12.49, "magnetic_order": "none", "formation_energy_with_spin_orbit_eV_per_atom": -0.3, "band_gap_with_spin_orbit_eV": 0.0, "states_at_fermi_level_with_spin_orbit_per_eV_per_atom": 0.52, "dimensions_of_bonding": 3, "is_polar": false, "nearest_neighbours_Å": {"Rh–H": 1.98, "Rh–Sn": 2.81}, "neighbours": {"Rh": "2 H at 1.98 Å (180° apart), 8 Rh at 2.81 Å and 4 Sn at 2.81 Å", "Sn": "12 Rh at 2.81 Å [cuboctahedron]", "H": "6 Rh at 1.98 Å [HRh₆ octahedron]"}, "shortest_distances_of_other_pairs_Å": {"Sn–Sn": 3.97}, "lowest_mixture_of_other_formulas": [{"formula": "Rh7Sn3H2", "space_group": "Cmmm", "share_of_atoms": 0.8, "formation_energy_eV_per_atom": -0.307, "structure_is_from": "Alexandria"}, {"formula": "Rh", "share_of_atoms": 0.108}, {"formula": "Rh3H8", "space_group": "I4/mmm", "share_of_atoms": 0.092, "formation_energy_eV_per_atom": -0.03, "structure_is_from": "our own calculations"}], "energy_above_that_mixture_meV_per_atom": -56}, "structure": {"cell": {"a": 3.968}, "sites": [["Rh", "3c", 0, 0.5, 0.5], ["Sn", "1a", 0, 0, 0], ["H", "1b", 0.5, 0.5, 0.5]], "relaxed_in": "r²SCAN", "before_relaxation": {"source": "a calculated one, made by putting other elements into a structure from the Materials Project or the Crystallography Open Database and relaxing it with the learned potential PET-OMat", "space_group": "Pm-3m", "cell": {"a": 4.001}, "sites": [["Rh", "3c", 0, 0.5, 0.5], ["Sn", "1a", 0, 0, 0], ["H", "1b", 0.5, 0.5, 0.5]]}}, "notes_on_the_results": {"notes": ["The relaxed crystal is itself among the listed phases, one from OQMD.", "No lower state came from starting with parallel spins. The first, coarse run had moments, which died in the relaxation."]}, "run_times": {"relaxation_and_ground_state": ["r²SCAN single point, 5 runs (5 atoms): from 6 s (500 k-points, light settings) to 11 s (1,372 k-points) on 4 vCPUs (Intel Xeon), summing to 41 s.", "r²SCAN relaxation, 2 runs (5 atoms, 686 k-points, spin-polarised): 13 s (4 steps) and 15 s (5 steps) on 4 vCPUs (Intel Xeon).", "r²SCAN single point with band energies (5 atoms, 686 k-points, bands at 140 k-points): 11 s on 4 vCPUs (Intel Xeon).", "r²SCAN single point with density of states (5 atoms, 250 k-points, 2,000-point k-mesh for the density of states): 13 s on 4 vCPUs (Intel Xeon).", "r²SCAN+SOC single point with density of states (5 atoms, 250 k-points, 2,000-point k-mesh for the density of states): 24 s on 4 vCPUs (Intel Xeon).", "Together these used 7.8 vCPU-minutes."]}}